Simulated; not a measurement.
{"material": "amorphous SiO₂/largely crystalline HfO₂ with an oxide layer of 75% Zr and 25% Y", "family": "dipole layers between amorphous silica and largely crystalline hafnia", "design": {"dopant": "Y", "codopant": "Zr", "share": 75}, "added_cations_1e14_per_cm2": {"Y": 1.81, "Zr": 5.44}, "method": "Learned potentials made this structure. NEP89 quenched the two films, and PET-MAD relaxed them, and then, with every mass set to 25 u, melted the middle of the stack at 5000 K, held it at 3200 K for 4.5 ps, cooled it to 1400 K in 9 ps and then to 100 K, and relaxed it. r²SCAN at 500 eV (PAW, Γ point, dipole correction) then relaxed it for up to 12 steps, towards 0.12 eV/Å. Atoms tagged 0 stayed where the potentials put them, and those tagged 2 moved as one body. The undoped stacks' and crystalline oxides' values were calculated beforehand in the DFT code, with the same PAW files. A threshold shift is the vacuum step of a blank, which is the same stack with a layer of HfO₂, less this stack's.", "check_against_measurements": "This method missed its check: for six elements, differences between mean shifts were 0.32 V off, where 0.25 was allowed and predicting no change gives 0.44. That supports a large change's direction, and not its size. The other quantities are unchecked. Measured with Y alone, in other stacks: −0.14 V for 0.1 nm of its oxide, and −0.22 V for 0.7 nm (Zheng et al., IEEE Transactions on Electron Devices, 2022). No measured shift was compared for Zr.", "limits": "There is no silicon channel, gate metal or fixed charge, and the layer was put at the interface by hand. The potentials have no explicit long-range electrostatics. PET-MAD's energies favour large dipoles more than r²SCAN's do, so it probably exaggerates differences between layers. The slab's free faces can set its gap. The melt's height is fixed by an assumed volume for each oxide, which the added thickness mostly repeats.", "note": "This is one small glass. Its step scatters from glass to glass by 0.6 to 1.2 V, depending on the layer, so only the mean of many is a prediction. A state's shares are as the DFT code divides it among the atoms, and another division would give other shares.", "zero_of_the_shifts": "The blank only adds HfO₂ to HfO₂, which should shift nothing, yet its vacuum step lies 0.26 ± 0.05 V from that of the stack with no layer, for an unknown cause. So the zero of these shifts is unsure by about that much, and those from the blank were mostly more negative than the measured ones. This layer's mean shift is negative from the blank and positive from the stack with no layer, so the calculation doesn't show which way it moves a threshold.", "threshold_shift_of_all_cells_V": {"mean": -0.12, "standard_error": 0.061, "cells": 127, "mean_from_the_stack_with_no_layer": 0.141}, "r2SCAN": {"vacuum_step_hafnia_less_silica_eV": -1.708, "slab_gap_eV": 4.064, "highest_filled_state_shares": {"O": 0.96, "Si": 0.02, "Hf": 0.0, "Zr": 0.01, "Y": 0.01}, "lowest_empty_state_shares": {"O": 0.4, "Si": 0.0, "Hf": 0.6, "Zr": 0.0, "Y": 0.0}, "threshold_shift_V": -0.15, "largest_force_left_eV_per_angstrom": 0.1, "dopants": {"Y": {"effective_coordination_number": 4.65, "oxygen_bond_angstrom": 2.22, "share_of_its_oxygens_on_Si": 0.55, "share_of_its_oxygens_on_Hf": 0.36}, "Zr": {"effective_coordination_number": 4.79, "oxygen_bond_angstrom": 2.048, "share_of_its_oxygens_on_Si": 0.52, "share_of_its_oxygens_on_Hf": 0.3}}, "Si_O_Si_bridges": 41, "oxygens_on_one_Si": 14, "O_O_bonds": 0}, "structure_from_the_learned_potentials": {"cell_angstrom": [10.5, 10.5, 29.0], "elements": "O O Si O Si O O O O O Si Si O O O O O O O Si O O Si O O O O O Si O O O O Si O Si O Si O O Si O O O Si O O O Si O Si Si Si Si Si O O O O O O O O O Si Si Si Si O Si O Si Hf O O O Hf Hf O O O O O O Hf Hf O O O O O O O O O O O O O O O Hf Hf O O Hf Hf O O Hf Hf O O O Hf O O Hf Hf Hf O Hf O O O O O Hf O O Hf Hf O Hf O O O O Hf Hf O O Hf Hf O O O Zr O Zr Zr O O O Zr Zr O O O Zr O O Y O O Y O", "tags": "00010011011110000011101100110101000001010110010010111111110011111000000011221221212122212111122122222211211112222122112211212112221121111212111211111111111111111111111", "positions_angstrom": [[3.497, 2.172, 6.105], [4.709, 10.22, 8.432], [0.591, 2.062, 8.467], [7.407, 2.542, 9.234], [2.102, 1.363, 6.115], [1.678, 7.81, 5.007], [0.959, 2.236, 10.021], [6.59, 1.124, 13.5], [9.574, 1.588, 8.123], [8.633, 0.265, 10.254], [6.036, 3.404, 9.076], [9.706, 6.939, 11.915], [5.418, 3.871, 10.467], [1.025, 2.388, 5.45], [9.637, 4.157, 6.198], [4.038, 8.484, 5.659], [7.383, 0.137, 8.074], [5.687, 0.768, 6.265], [4.426, 8.842, 10.417], [4.366, 4.925, 11.188], [9.786, 6.3, 10.356], [10.448, 8.305, 8.74], [4.449, 10.416, 10.026], [8.44, 6.307, 12.673], [1.365, 6.654, 7.388], [8.922, 6.267, 7.819], [8.041, 8.161, 9.663], [2.297, 7.652, 9.65], [2.509, 8.99, 5.765], [0.805, 0.029, 11.429], [2.26, 10.498, 5.24], [3.088, 0.72, 10.34], [4.19, 7.248, 8.036], [8.236, 1.189, 8.942], [9.948, 6.637, 5.472], [6.011, 10.142, 7.406], [7.526, 5.428, 5.778], [3.933, 7.516, 9.64], [5.747, 3.474, 6.18], [4.629, 9.991, 12.955], [4.978, 2.168, 6.72], [9.548, 8.566, 11.679], [9.489, 3.362, 11.846], [4.911, 2.234, 8.363], [9.001, 5.64, 6.327], [6.775, 6.203, 14.693], [5.216, 6.1, 6.14], [1.629, 1.094, 7.664], [9.534, 3.192, 13.423], [0.963, 3.523, 7.827], [3.717, 0.012, 14.193], [9.262, 7.232, 9.076], [6.04, 0.112, 12.383], [1.776, 1.252, 11.104], [8.218, 5.722, 14.202], [4.629, 6.333, 10.423], [1.116, 6.683, 16.513], [2.856, 4.509, 10.907], [6.573, 4.87, 8.233], [2.074, 9.091, 7.318], [7.136, 9.451, 11.972], [5.622, 0.66, 10.874], [9.797, 9.087, 14.307], [1.907, 2.282, 12.355], [8.292, 9.281, 10.855], [6.244, 4.941, 6.626], [4.938, 7.596, 6.668], [1.471, 7.997, 8.313], [6.199, 8.6, 6.94], [1.042, 6.544, 5.789], [1.518, 5.007, 5.505], [0.704, 3.779, 6.225], [9.876, 8.975, 19.849], [4.812, 2.605, 19.804], [6.373, 6.435, 22.177], [9.873, 3.912, 21.988], [6.339, 3.866, 19.918], [8.123, 5.319, 22.47], [8.119, 9.199, 23.923], [8.25, 10.328, 20.28], [6.373, 3.91, 21.986], [8.121, 5.044, 20.379], [2.873, 6.434, 22.179], [9.785, 5.039, 18.392], [4.622, 5.32, 22.47], [1.121, 0.072, 22.455], [8.126, 6.76, 23.99], [4.961, 1.681, 16.877], [9.872, 1.191, 22.169], [2.832, 7.577, 18.261], [7.877, 2.628, 19.55], [0.57, 6.357, 12.581], [4.625, 5.106, 20.326], [4.62, 9.2, 23.927], [4.623, 6.759, 23.993], [1.105, 4.67, 20.217], [6.37, 9.163, 21.974], [4.621, 3.946, 23.939], [9.873, 6.437, 22.168], [4.62, 1.504, 23.984], [9.873, 9.166, 21.972], [6.373, 7.909, 23.56], [4.7, 6.43, 18.457], [4.562, 10.297, 20.363], [2.873, 9.16, 21.973], [8.075, 6.4, 18.81], [9.752, 3.648, 19.788], [9.705, 10.103, 18.009], [10.212, 2.036, 18.711], [1.122, 5.32, 22.468], [9.873, 7.907, 23.555], [1.123, 3.946, 23.94], [1.122, 1.503, 23.986], [4.013, 1.617, 14.425], [2.873, 7.909, 23.56], [2.872, 1.186, 22.168], [8.119, 7.784, 20.25], [4.454, 1.016, 18.584], [9.873, 2.653, 23.568], [6.372, 2.652, 23.566], [2.51, 2.092, 18.836], [1.185, 0.738, 17.803], [8.121, 3.946, 23.942], [2.907, 5.087, 18.382], [2.871, 3.91, 21.984], [6.528, 7.642, 18.276], [9.503, 6.276, 15.08], [4.621, 0.07, 22.454], [1.118, 6.758, 23.99], [6.372, 1.187, 22.172], [8.24, 1.024, 18.327], [2.993, 3.743, 19.828], [8.122, 1.504, 23.988], [2.827, 8.916, 19.865], [1.08, 10.215, 20.192], [6.4, 5.112, 18.368], [4.648, 7.832, 19.961], [1.121, 9.198, 23.926], [1.116, 6.227, 18.552], [8.122, 0.073, 22.454], [9.72, 7.511, 18.3], [1.083, 7.624, 20.041], [6.388, 9.019, 19.849], [2.872, 2.652, 23.564], [6.379, 0.064, 18.53], [0.485, 3.94, 13.88], [4.046, 9.603, 15.474], [0.169, 10.447, 13.328], [4.693, 5.125, 12.751], [2.883, 8.159, 16.202], [1.17, 5.83, 14.608], [7.724, 1.625, 16.555], [9.81, 1.659, 13.903], [4.461, 6.694, 16.474], [4.825, 5.549, 14.697], [6.141, 2.051, 15.326], [5.571, 3.886, 15.31], [1.266, 9.439, 16.576], [8.352, 4.047, 14.183], [2.155, 2.562, 14.497], [2.989, 10.163, 18.252], [2.72, 7.101, 14.473], [9.941, 8.36, 16.249], [1.424, 1.807, 16.177], [2.095, 0.053, 13.94], [0.832, 4.321, 11.3], [2.738, 4.445, 14.914]]}, "structure_after_r2SCAN": {"cell_angstrom": [10.5, 10.5, 29.0], "elements": "O O Si O Si O O O O O Si Si O O O O O O O Si O O Si O O O O O Si O O O O Si O Si O Si O O Si O O O Si O O O Si O Si Si Si Si Si O O O O O O O O O Si Si Si Si O Si O Si Hf O O O Hf Hf O O O O O O Hf Hf O O O O O O O O O O O O O O O Hf Hf O O Hf Hf O O Hf Hf O O O Hf O O Hf Hf Hf O Hf O O O O O Hf O O Hf Hf O Hf O O O O Hf Hf O O Hf Hf O O O Zr O Zr Zr O O O Zr Zr O O O Zr O O Y O O Y O", "tags": "00010011011110000011101100110101000001010110010010111111110011111000000011221221212122212111122122222211211112222122112211212112221121111212111211111111111111111111111", "positions_angstrom": [[3.497, 2.172, 6.105], [4.709, 10.22, 8.432], [0.591, 2.062, 8.467], [7.412, 2.542, 9.234], [2.102, 1.363, 6.115], [1.678, 7.81, 5.007], [0.981, 2.204, 10.013], [6.587, 0.963, 13.484], [9.574, 1.588, 8.123], [8.613, 0.246, 10.254], [6.039, 3.395, 9.058], [9.687, 6.879, 11.907], [5.411, 3.833, 10.448], [1.025, 2.388, 5.45], [9.637, 4.157, 6.198], [4.038, 8.484, 5.659], [7.383, 0.137, 8.074], [5.687, 0.768, 6.265], [4.431, 8.796, 10.402], [4.373, 4.866, 11.188], [9.778, 6.278, 10.331], [10.448, 8.305, 8.74], [4.439, 10.369, 10.02], [8.416, 6.225, 12.634], [1.365, 6.654, 7.388], [8.922, 6.267, 7.819], [8.034, 8.142, 9.632], [2.286, 7.618, 9.648], [2.509, 8.99, 5.765], [0.784, -0.061, 11.338], [2.26, 10.498, 5.24], [3.071, 0.656, 10.297], [4.19, 7.248, 8.036], [8.236, 1.189, 8.942], [9.948, 6.637, 5.472], [6.011, 10.142, 7.406], [7.526, 5.428, 5.778], [3.92, 7.479, 9.635], [5.747, 3.474, 6.18], [4.639, 9.796, 12.936], [4.978, 2.168, 6.72], [9.542, 8.519, 11.667], [9.573, 3.289, 11.752], [4.911, 2.234, 8.363], [9.001, 5.64, 6.327], [6.828, 5.983, 14.712], [5.216, 6.1, 6.14], [1.629, 1.094, 7.664], [9.574, 3.024, 13.32], [0.963, 3.523, 7.827], [3.688, -0.229, 14.163], [9.265, 7.23, 9.062], [6.015, -0.026, 12.364], [1.765, 1.168, 11.078], [8.243, 5.526, 14.127], [4.577, 6.273, 10.412], [1.144, 6.35, 16.446], [2.853, 4.436, 10.999], [6.573, 4.87, 8.233], [2.074, 9.091, 7.318], [7.123, 9.345, 11.929], [5.595, 0.601, 10.896], [9.801, 8.873, 14.262], [1.951, 2.124, 12.36], [8.287, 9.247, 10.823], [6.244, 4.941, 6.626], [4.938, 7.596, 6.668], [1.471, 7.997, 8.313], [6.199, 8.6, 6.94], [1.042, 6.544, 5.789], [1.518, 5.007, 5.505], [0.704, 3.779, 6.225], [9.873, 8.506, 19.749], [4.816, 2.129, 19.718], [6.373, 5.907, 22.083], [9.873, 3.384, 21.893], [6.338, 3.393, 19.818], [8.123, 4.791, 22.375], [8.119, 8.67, 23.829], [8.232, 9.837, 20.195], [6.373, 3.382, 21.891], [8.124, 4.571, 20.274], [2.872, 5.906, 22.084], [9.793, 4.578, 18.285], [4.622, 4.792, 22.375], [1.121, -0.456, 22.361], [8.126, 6.232, 23.895], [4.975, 1.368, 16.863], [9.872, 0.663, 22.075], [2.817, 7.125, 18.213], [7.883, 2.161, 19.481], [0.547, 6.25, 12.539], [4.619, 4.622, 20.235], [4.62, 8.671, 23.833], [4.623, 6.231, 23.898], [1.11, 4.197, 20.12], [6.37, 8.634, 21.879], [4.621, 3.418, 23.844], [9.873, 5.909, 22.073], [4.62, 0.976, 23.89], [9.873, 8.637, 21.877], [6.373, 7.381, 23.466], [4.696, 5.976, 18.382], [4.564, 9.805, 20.266], [2.872, 8.632, 21.879], [8.085, 5.938, 18.707], [9.752, 3.198, 19.687], [9.676, 9.663, 17.927], [10.208, 1.589, 18.618], [1.121, 4.792, 22.374], [9.873, 7.379, 23.46], [1.123, 3.418, 23.846], [1.122, 0.975, 23.892], [4.001, 1.368, 14.435], [2.872, 7.38, 23.466], [2.872, 0.658, 22.074], [8.129, 7.296, 20.158], [4.469, 0.547, 18.497], [9.872, 2.125, 23.473], [6.372, 2.124, 23.471], [2.52, 1.61, 18.765], [1.188, 0.366, 17.688], [8.121, 3.417, 23.847], [2.914, 4.623, 18.275], [2.871, 3.382, 21.89], [6.54, 7.185, 18.192], [9.545, 6.039, 14.991], [4.621, -0.458, 22.359], [1.118, 6.23, 23.895], [6.372, 0.659, 22.077], [8.222, 0.582, 18.246], [2.999, 3.278, 19.726], [8.122, 0.975, 23.894], [2.823, 8.462, 19.772], [1.085, 9.731, 20.11], [6.39, 4.655, 18.281], [4.655, 7.35, 19.875], [1.121, 8.67, 23.832], [1.116, 5.789, 18.45], [8.122, -0.455, 22.36], [9.723, 7.067, 18.193], [1.061, 7.146, 19.956], [6.396, 8.539, 19.75], [2.872, 2.124, 23.469], [6.379, -0.412, 18.422], [0.488, 3.729, 13.886], [4.019, 9.353, 15.438], [0.157, 10.228, 13.242], [4.785, 5.038, 12.726], [2.896, 7.884, 16.194], [1.211, 5.616, 14.522], [7.729, 1.28, 16.513], [9.784, 1.461, 13.739], [4.47, 6.405, 16.429], [4.886, 5.314, 14.68], [6.136, 1.794, 15.322], [5.602, 3.644, 15.314], [1.244, 9.108, 16.479], [8.36, 3.87, 14.036], [2.166, 2.358, 14.452], [3.01, 9.688, 18.128], [2.715, 6.93, 14.422], [9.913, 8.036, 16.167], [1.419, 1.504, 16.109], [2.082, -0.186, 13.861], [0.796, 4.339, 11.11], [2.785, 4.231, 14.831]]}, "run_times": ["melt and quench of 2 cells with the learned potential PET-MAD, 64 runs (167 atoms): 2,131 to 6,857 s each on 4 vCPUs (AMD EPYC, Intel Xeon).", "r²SCAN relaxation, 127 runs (167 atoms): 118 to 1,053 s each on 16 vCPUs (AMD EPYC, Intel Xeon).", "HSE06 single point, 4 runs (167 atoms): 379 to 1,100 s each on 16 vCPUs (AMD EPYC)."]}